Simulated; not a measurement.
{"formula": "K3Ge(OH)S3·H2O", "space_group": "P-1", "property": "point defect", "of": {"defect": "O on S's site", "site": ["S", "2i", 0.1645, 0.8863, 0.7432]}, "method": {"name": "DD-RSH-CAM supercell at one k-point, with the atoms held where r²SCAN left them after a search in PBEsol, and corrected for its size", "program": "VASP 6.6.1, with our DFT code for the band gap and the permittivities, and pydefect 0.10.1 for the correction"}, "notes": ["An electron that might trap itself beside it wasn't sought. Only the nearest neighbours are listed, so longer bonds may be left out.", "In our tests on nine oxides of Zn, Cd or main-group metals, DD-RSH-CAM's gap was always wider than the measured one, by 0.7 eV on average. So this gap may be too wide, and levels may lie nearer one edge or both than is given.", "The remaining notes are on the crystal's structure and ground state.", "The gap in r²SCAN is typically 20 to 30% too narrow, by our tests."], "caution": "Some of these results are doubtful; see the notes after them.", "values": {"host_band_gap_eV": 5.85, "stable_charges": null, "transition_levels": [{"charges": "+1/0", "above_valence_band_eV": null, "below_conduction_band_eV": null}, {"charges": "0/-2", "above_valence_band_eV": null, "below_conduction_band_eV": null}]}, "structure": {"cell": {"a": 6.683, "b": 7.471, "c": 10.013, "alpha": 87.54, "beta": 82.14, "gamma": 69.63}, "sites": [["K", "2i", 0.1111, 0.3785, 0.2272], ["K", "2i", 0.2524, 0.7367, 0.4432], ["K", "2i", 0.2597, 0.8573, 0.0594], ["Ge", "2i", 0.3062, 0.1111, 0.7253], ["O", "2i", 0.3997, 0.0032, 0.2915], ["O", "2i", 0.4577, 0.5071, 0.2101], ["H", "2i", 0.3556, 0.0796, 0.3751], ["H", "2i", 0.4365, 0.4328, 0.8279], ["H", "2i", 0.4462, 0.6199, 0.7652], ["S", "2i", 0.1645, 0.8863, 0.7432], ["S", "2i", 0.2293, 0.2967, 0.5506], ["S", "2i", 0.2292, 0.271, 0.9148]], "relaxed_in": "r²SCAN", "starting_structure": "a calculated one from the Materials Project"}, "ground_state": {"method": "r²SCAN", "program": "our DFT code", "energy_above_hull_meV_per_atom": 0, "magnetic_order": "none"}, "notes_on_the_results": {"notes": ["Charges from +2 to −2 were calculated, in a supercell of 72 atoms whose images lie 11.6 Å apart. There, at one mean-value k-point, away from Γ, VASP relaxed 21 defect structures with PBEsol, and then, with r²SCAN, the best at each charge that the defect held. A relaxation stops, often at its first step in the second functional, once it is predicted to gain under 4 meV more in the first or 8 meV in the second, and that gain is counted. One that runs out of steps may have up to 50 meV left. The size correction (after Kumagai and Oba) uses a static permittivity of 6.3 to 11.6 by axis. Of three sites it is on the one that is lowest at a charge of 0, by 0.11 and 0.28 eV in PBEsol. Its other charges were started only there, and on another site its levels may differ.", "VASP then ran DD-RSH-CAM on five of the defect's structures and on the perfect cell, with the atoms held. Those are the states that were stable in r²SCAN or might become so, and the hybrid hasn't tested any other charge. The valence-band top is the perfect cell's highest level, moved by r²SCAN's step from its k-point to the true top, and the gap of 5.9 eV is DD-RSH-CAM's by our DFT code. DD-RSH-CAM's share of exact exchange falls from 100% at short range to 33% at long range, which is the inverse of the crystal's electronic permittivity, and is half way between at 0.4 Å.", "The study in r²SCAN has these doubts. At a charge of −2, but for the move of the conduction-band bottom to HSE06's, electrons are bound hardly more deeply than in the perfect crystal, if at all, and may lie on the host. So that charge isn't counted. A hole traps itself beside it by 0.73 eV, and in the perfect crystal by 0.66 eV, so the defect hardly binds it, and the energy and levels at a charge of +1 aren't counted. Whether a charge more negative than 0 is stable isn't known, since that turns on an energy that this method can't give. The hybrid ran only on its structures, so a level beside a charge of +1 and −2 isn't settled here either.", "As the Fermi level rises through the gap, the defect's charge seems to go from +1 to 0, then −2. (+1/0) isn't settled, and came out 0.94 eV above the valence-band top and 4.91 eV below the conduction-band bottom. (0/−2) isn't settled, and came out 5.07 eV above the valence-band top and 0.78 eV below the conduction-band bottom. It takes more than one electron at once (negative U), and there the charge −1 lies 0.54 eV higher.", "Counting from the valence-band top, the study from r²SCAN's energies, in HSE06's gap of 4.3 eV, has (+1/0) at 0.73 eV; (0/−2) at 3.85 eV. That puts (+1/0) 3.54 eV and (0/−2) 0.42 eV below HSE06's conduction-band bottom. That study's energy at a charge of +1 isn't plain r²SCAN's, whose self-interaction tends to spread a carrier. The trapped hole's energy is taken from its orbital, as calculated in the same structure without that carrier. Not all of that study's levels are settled.", "At a charge of 0, it has 1 H at 1.60 Å, 1 Ge at 1.77 Å and 2 K at 2.85 to 2.88 Å, where S had 1 Ge at 2.19 Å, 1 H at 2.24 Å and 2 K at 3.12 to 3.16 Å, and lies 0.3 Å off the site. At a charge of +1, with one unpaired electron and 92% of the atoms' spin on two S, it has 1 H at 1.63 Å, 1 Ge at 1.74 Å and 2 K at 2.90 to 2.94 Å, where S had 1 Ge at 2.19 Å, 1 H at 2.24 Å and 2 K at 3.12 to 3.16 Å, and lies 0.4 Å off the site. At a charge of −2, it has 1 H at 1.01 Å, 1 Ge at 1.95 Å and 1 K at 2.78 Å, where S had 1 Ge at 2.19 Å, 1 H at 2.24 Å and 2 K at 3.12 to 3.16 Å (of which 1 K is now 3.58 Å away), and lies 1.2 Å off the site, and one Ge atom has moved 0.9 Å towards the defect's site.", "At a charge of −2, DD-RSH-CAM leaves a force of 2.0 eV/Å, net of any in the perfect cell, on an atom, so that state might gain up to some tenths of an eV by relaxing. With self-interaction taken out, the study in r²SCAN traps a hole 0.73 eV from the valence-band top, at a charge of +1. Methods can differ by half an eV or more on such a carrier, even on one structure.", "At a charge of −2 at least one starting structure didn't settle, or rearranged the whole cell, and is left out."], "on_the_method": {"known_error": "This sort of defect wasn't checked systematically, but donors' levels deeper than 0.1 eV were 0.4 eV from measured ones on average, and anion vacancies' 0.2 eV."}}, "run_times": {"this_property": ["Our DFT code, r²SCAN DFPT permittivity and Born charges with their ground state (24 atoms, 24 k-points, further k-points of its own for the field's response): 20 s on 16 vCPUs (AMD EPYC).", "Our DFT code, RPA@r²SCAN dielectric matrix at one q-point with its ground state (24 atoms, 2 k-points, 1,937 empty bands, 150 eV screening cutoff): 88 s on 16 vCPUs (Intel Xeon).", "Our DFT code, DD-RSH-CAM single point (24 atoms, 12 k-points): 2.0 min on 16 vCPUs (Intel Xeon).", "Our DFT code, r²SCAN single point (24 atoms, 24 k-points): 13 s on 4 vCPUs (Intel Xeon).", "Our DFT code, HSE06 single point (24 atoms, 12 k-points): 52 s on 16 vCPUs (AMD EPYC).", "Our DFT code, r²SCAN single point with band energies (24 atoms, 48 k-points, bands at 4 k-points): 10 s on 16 vCPUs (Intel Xeon).", "Our DFT code, r²SCAN DFPT Γ-point phonons, permittivity and Born charges with their ground state (24 atoms, 24 k-points, further k-points of its own for the field's response): 80 s on 16 vCPUs (Intel Xeon).", "pydefect, finite-size charge corrections, 28 runs: 2 to 4 s each on 4 vCPUs, summing to 72 s.", "Its runs, timed or not, include those on the perfect crystal, and the semilocal search for the defect's structures."]}}